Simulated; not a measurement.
{"formula": "CaAu2Zn10", "space_group": "Fmmm", "property": "orbital make-up of the electronic states", "method": {"name": "r²SCAN, with Löwdin's projections of the states", "program": "our DFT code", "known_error": "In our tests on 61 crystals, our DFT code and VASP agreed within 0.05 eV on a centre and 1 point on a share nine times in ten, but another choice of orbitals often changes a share by 10 to 60% of itself, and typically moves a centre by 0.1 eV, or by 0.3 for an early metal's d and 0.7 for a metal's p."}, "notes": ["Our DFT code projects the states on free atoms' orbitals, made orthogonal by Löwdin's method, and our own script averages over energy, so counts and shares are approximate.", "A shell's centre is the mean energy of the middle 80% of its filled states, over all its element's atoms, and its marks are the means around their 10% and 90% points. Its count includes its share of the bonds, so a formally empty shell has one too.", "In our tests against measurement (in arXiv:1505.05245 and arXiv:2007.11150), r²SCAN put the d states of Zn and Cd 1.6 to 3.2 eV too high.", "Energies are from the Fermi level, and states are counted down to −12 eV, or −17 for Zn 3d. A shell may have gaps between its marks, so its centre is a mean and needn't be a level. Weight in a distant band can pull a mark far out, and the centre too.", "Densities of states are of both spins, and are converged to about 5%, except beside narrow peaks and in dips. Those at the Fermi level are averaged over about 0.1 eV, so beside a steep edge they take in its tail.", "The empty d shell of Ca is projected on for the shares, and not for the counts.", "The d shell of Ca is wide enough to take in part of the neighbours' states, so its weight at the Fermi level can be too high.", "These states are calculated without spin–orbit coupling, which would split Au 5d."], "caution": "Some of these results are doubtful; see the notes after them.", "values": {"filled_shells": {"Au 5d": {"electrons_per_atom": 9.8, "centre_eV": -5.34, "lower_mark_eV": -7.4, "upper_mark_eV": -3.7}, "Zn 3d": {"electrons_per_atom": 10.0, "centre_eV": -7.67, "lower_mark_eV": -8.3, "upper_mark_eV": -7.1}}, "states_at_the_fermi_level_per_eV_per_atom": 0.33, "mean_states_per_eV_per_atom_in_ranges_from_the_fermi_level": {"−1.5 to 0 eV": 0.32, "−0.3 to 0 eV": 0.35, "0 to 0.3 eV": 0.29, "0 to 1.5 eV": 0.25}, "shares_at_the_fermi_level_percent": {"Ca 3d": 19, "Au 5d": 4, "Zn 3d": 2, "the rest": 76}, "states_at_the_fermi_level_per_eV_per_atom_of_its_element": {"Ca 3d": 0.81, "Au 5d": 0.077, "Zn 3d": 0.007}}, "structure": {"cell": {"a": 5.391, "b": 12.349, "c": 12.698}, "sites": [["Ca", "4a", 0, 0, 0], ["Au", "8e", 0.25, 0.25, 0], ["Zn", "8d", 0.25, 0, 0.25], ["Zn", "16m", 0, 0.108, 0.385], ["Zn", "16m", 0, 0.1771, 0.1793]], "relaxed_in": "r²SCAN", "starting_structure": "a calculated one from the Alexandria database"}, "ground_state": {"method": "r²SCAN", "program": "our DFT code", "energy_above_hull_meV_per_atom": 78, "magnetic_order": "none"}, "notes_on_the_results": {"notes": ["Within 1.5 eV of the Fermi level the density of states, per eV and atom and averaged over about 0.1 eV, is highest (0.36) at −0.25 eV. Within 1.5 eV of the Fermi level it is lowest (0.20) at +0.85 eV.", "The rest of the states lies in shells that aren't named, such as most elements' outer s, or in no orbital, as between the atoms. At the Fermi level it is so large that the named shells are a poor description. Most metals' empty p shells aren't projected on, so their neighbours' counts and shares take in part of that weight."]}, "run_times": {"this_property": ["Our DFT code, r²SCAN single point with density of states, 2 runs (13 atoms, 8×8×8 k-mesh, 14×14×14 k-mesh for the density of states): 61 to 71 s each on 16 vCPUs (Intel Xeon).", "Of these, the runs added for the analysis of the shells (methods run: r²SCAN) used 19 vCPU-minutes.", "Of these, the runs added for the analysis of the Fermi level (methods run: r²SCAN) used 16 vCPU-minutes.", "A calculation may also rest on runs that weren't added for it."]}}